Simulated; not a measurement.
{"material": "amorphous SiO₂/largely crystalline HfO₂ with an oxide layer of 75% Nb and 25% B", "family": "dipole layers between amorphous silica and largely crystalline hafnia", "design": {"dopant": "Nb", "codopant": "B", "share": 25}, "added_cations_1e14_per_cm2": {"B": 1.81, "Nb": 5.44}, "method": "Learned potentials made this structure. NEP89 quenched the two films, and PET-MAD relaxed them, and then, with every mass set to 25 u, melted the middle of the stack at 5000 K, held it at 3200 K for 4.5 ps, cooled it to 1400 K in 9 ps and then to 100 K, and relaxed it. r²SCAN at 500 eV (PAW, Γ point, dipole correction) then relaxed it for up to 12 steps, towards 0.12 eV/Å. Atoms tagged 0 stayed where the potentials put them, and those tagged 2 moved as one body. The undoped stacks' and crystalline oxides' values were calculated beforehand in the DFT code, with the same PAW files. A threshold shift is the vacuum step of a blank, which is the same stack with a layer of HfO₂, less this stack's.", "check_against_measurements": "This method missed its check: for six elements, differences between mean shifts were 0.32 V off, where 0.25 was allowed and predicting no change gives 0.44. That supports a large change's direction, and not its size. The other quantities are unchecked. No measured shift was compared for B. No measured shift was compared for Nb.", "limits": "There is no silicon channel, gate metal or fixed charge, and the layer was put at the interface by hand. The potentials have no explicit long-range electrostatics. PET-MAD's energies favour large dipoles more than r²SCAN's do, so it probably exaggerates differences between layers. The slab's free faces can set its gap. The melt's height is fixed by an assumed volume for each oxide, which the added thickness mostly repeats.", "note": "This is one small glass. Its step scatters from glass to glass by 0.6 to 1.2 V, depending on the layer, so only the mean of many is a prediction. A state's shares are as the DFT code divides it among the atoms, and another division would give other shares.", "zero_of_the_shifts": "The blank only adds HfO₂ to HfO₂, which should shift nothing, yet its vacuum step lies 0.26 ± 0.05 V from that of the stack with no layer, for an unknown cause. So the zero of these shifts is unsure by about that much, and those from the blank were mostly more negative than the measured ones. This layer's mean shift is negative from the blank and positive from the stack with no layer, so the calculation doesn't show which way it moves a threshold.", "threshold_shift_of_all_cells_V": {"mean": -0.247, "standard_error": 0.063, "cells": 122, "mean_from_the_stack_with_no_layer": 0.011}, "r2SCAN": {"vacuum_step_hafnia_less_silica_eV": -2.517, "slab_gap_eV": 3.191, "highest_filled_state_shares": {"Si": 0.02, "O": 0.95, "Hf": 0.01, "Nb": 0.01, "B": 0.0}, "lowest_empty_state_shares": {"Si": 0.0, "O": 0.36, "Hf": 0.05, "Nb": 0.58, "B": 0.01}, "threshold_shift_V": 0.115, "largest_force_left_eV_per_angstrom": 0.095, "dopants": {"B": {"effective_coordination_number": 2.94, "oxygen_bond_angstrom": 1.37, "share_of_its_oxygens_on_Si": 0.33, "share_of_its_oxygens_on_Hf": 0.33}, "Nb": {"effective_coordination_number": 5.02, "oxygen_bond_angstrom": 1.95, "share_of_its_oxygens_on_Si": 0.17, "share_of_its_oxygens_on_Hf": 0.54}}, "Si_O_Si_bridges": 44, "oxygens_on_one_Si": 8, "O_O_bonds": 0}, "structure_from_the_learned_potentials": {"cell_angstrom": [10.5, 10.5, 29.0], "elements": "Si O O O O O Si Si Si O O Si O O O O Si O Si O O Si Si O O O Si O O Si O O Si Si O Si O Si O O Si Si Si O O O O O Si O O O O O O O O O Si O O O Si O Si O Si O O O Si O Hf Hf Hf O O O O O O O O O O O O Hf Hf Hf O O Hf Hf Hf O Hf Hf O Hf Hf O O O O O Hf O O O Hf Hf O Hf O O O Hf O Hf O O O O O O O O Hf O O O O O O Hf Hf Hf O Hf O O O O O Nb O O O O O O Nb O Nb Nb O Nb O B Nb O O O O O O O O B", "tags": "11100010111010010101100000010100011110001100100101010010101101101001010122221122211221111112112221212121112211112111221221111222221221212221112211111111111111111111111111", "positions_angstrom": [[9.334, 5.702, 11.006], [8.912, 4.988, 9.601], [6.776, 1.44, 9.895], [1.648, 9.165, 5.384], [3.771, 7.743, 5.006], [7.476, 1.032, 5.647], [0.866, 2.09, 12.638], [8.667, 5.42, 8.06], [5.349, 3.907, 12.709], [9.203, 9.583, 11.746], [4.22, 1.639, 10.66], [5.131, 8.196, 5.793], [5.275, 9.847, 9.942], [7.151, 5.95, 7.94], [3.136, 3.356, 6.949], [4.76, 10.285, 12.559], [9.757, 3.975, 6.038], [8.818, 5.036, 12.389], [4.71, 3.02, 6.921], [0.153, 4.97, 14.52], [1.895, 4.298, 9.149], [0.182, 9.459, 6.0], [2.316, 7.725, 5.702], [6.136, 0.165, 7.669], [9.752, 8.157, 5.662], [8.655, 4.036, 7.226], [6.038, 0.501, 6.109], [0.964, 8.537, 11.031], [9.465, 2.635, 5.232], [1.595, 4.449, 10.736], [4.958, 1.707, 5.983], [1.26, 6.576, 5.283], [10.224, 6.617, 5.848], [2.574, 8.362, 10.837], [2.919, 5.048, 11.461], [5.479, 2.431, 10.01], [6.777, 8.576, 11.705], [5.891, 5.716, 6.951], [1.317, 1.88, 8.251], [0.708, 3.971, 6.755], [6.574, 10.453, 9.205], [3.346, 6.097, 12.623], [0.189, 0.71, 8.41], [9.818, 6.382, 7.419], [9.981, 10.327, 16.242], [0.458, 9.828, 7.576], [9.933, 0.17, 5.284], [5.715, 3.589, 11.156], [9.016, 1.282, 6.0], [1.256, 2.982, 11.331], [6.062, 6.858, 5.777], [0.016, 0.355, 9.936], [9.345, 1.273, 7.621], [4.539, 5.926, 7.843], [3.286, 7.553, 9.626], [2.402, 7.455, 7.312], [8.826, 7.219, 10.741], [9.585, 5.311, 5.11], [0.193, 9.978, 11.282], [3.274, 7.63, 12.116], [4.741, 8.423, 7.364], [2.899, 9.931, 10.741], [8.149, 8.672, 10.911], [5.104, 2.772, 8.466], [4.334, 0.075, 11.043], [5.697, 9.625, 5.287], [1.774, 3.389, 7.82], [0.464, 5.568, 11.017], [5.662, 4.224, 6.351], [2.399, 6.002, 13.911], [3.788, 7.325, 8.119], [7.822, 9.444, 9.482], [4.422, 4.516, 23.554], [7.922, 9.768, 23.572], [6.172, 1.851, 22.458], [7.922, 0.736, 22.18], [2.77, 7.362, 20.335], [8.085, 5.252, 15.317], [6.174, 8.474, 23.942], [4.423, 3.263, 21.969], [7.926, 8.517, 21.987], [0.652, 2.172, 18.088], [6.237, 9.79, 20.207], [6.17, 5.663, 23.987], [6.169, 0.417, 23.994], [4.719, 7.712, 18.159], [6.005, 2.111, 20.186], [5.956, 8.945, 13.413], [4.466, 8.819, 19.868], [6.239, 6.081, 18.527], [6.198, 7.291, 20.256], [4.422, 0.735, 22.172], [9.672, 6.209, 18.416], [0.815, 3.187, 19.859], [4.421, 9.77, 23.569], [0.922, 0.737, 22.173], [0.922, 4.517, 23.56], [8.018, 3.603, 19.822], [4.424, 8.515, 21.986], [6.528, 0.71, 18.752], [7.92, 4.515, 23.558], [0.93, 5.098, 17.045], [2.672, 0.42, 23.99], [7.883, 2.31, 18.333], [6.644, 4.02, 13.688], [2.366, 4.419, 19.238], [2.674, 7.106, 22.467], [9.668, 3.224, 23.933], [9.591, 2.231, 20.407], [0.767, 10.009, 18.605], [4.417, 3.478, 19.799], [1.188, 8.477, 19.914], [9.675, 8.476, 23.943], [7.909, 8.636, 19.876], [9.928, 4.726, 19.746], [2.717, 9.864, 20.054], [7.922, 5.991, 22.174], [9.671, 1.854, 22.462], [7.999, 7.431, 18.27], [9.673, 7.107, 22.468], [2.674, 5.664, 23.987], [5.323, 9.437, 16.026], [8.352, 10.271, 18.901], [9.731, 7.485, 20.242], [2.608, 2.08, 20.314], [2.673, 3.224, 23.925], [0.917, 3.264, 21.976], [9.673, 0.419, 23.994], [2.672, 1.853, 22.456], [7.921, 3.264, 21.972], [9.179, 2.775, 15.674], [9.672, 5.664, 23.988], [0.924, 5.988, 22.173], [7.302, 7.31, 13.864], [0.922, 8.514, 21.986], [9.365, 1.543, 17.132], [0.922, 9.77, 23.568], [6.173, 7.106, 22.466], [6.171, 3.222, 23.927], [2.639, 0.771, 18.518], [4.604, 4.803, 18.175], [6.182, 4.615, 20.03], [4.423, 5.989, 22.169], [2.672, 8.476, 23.94], [3.217, 5.952, 16.434], [6.515, 5.904, 14.592], [0.718, 7.591, 18.104], [0.859, 0.493, 12.356], [4.83, 7.482, 14.404], [3.717, 2.524, 18.057], [7.974, 4.997, 18.254], [1.937, 2.363, 13.823], [2.89, 4.287, 17.318], [6.98, 10.187, 14.537], [9.156, 4.045, 14.129], [1.352, 6.258, 15.51], [2.266, 10.494, 16.687], [4.344, 7.804, 16.229], [3.081, 3.424, 15.575], [3.071, 2.955, 14.273], [0.873, 9.245, 16.784], [9.901, 2.587, 13.111], [5.869, 6.35, 16.391], [0.11, 7.606, 15.644], [6.96, 0.56, 16.744], [4.898, 5.516, 12.907], [4.555, 0.019, 18.534], [2.479, 8.131, 15.893], [4.162, 3.06, 13.422], [6.461, 10.272, 15.778]]}, "structure_after_r2SCAN": {"cell_angstrom": [10.5, 10.5, 29.0], "elements": "Si O O O O O Si Si Si O O Si O O O O Si O Si O O Si Si O O O Si O O Si O O Si Si O Si O Si O O Si Si Si O O O O O Si O O O O O O O O O Si O O O Si O Si O Si O O O Si O Hf Hf Hf O O O O O O O O O O O O Hf Hf Hf O O Hf Hf Hf O Hf Hf O Hf Hf O O O O O Hf O O O Hf Hf O Hf O O O Hf O Hf O O O O O O O O Hf O O O O O O Hf Hf Hf O Hf O O O O O Nb O O O O O O Nb O Nb Nb O Nb O B Nb O O O O O O O O B", "tags": "11100010111010010101100000010100011110001100100101010010101101101001010122221122211221111112112221212121112211112111221221111222221221212221112211111111111111111111111111", "positions_angstrom": [[9.389, 5.724, 10.968], [8.942, 4.983, 9.594], [6.829, 1.445, 9.87], [1.648, 9.165, 5.384], [3.771, 7.743, 5.006], [7.476, 1.032, 5.647], [0.944, 2.117, 12.61], [8.667, 5.42, 8.06], [5.461, 3.93, 12.664], [9.219, 9.589, 11.735], [4.29, 1.663, 10.669], [5.131, 8.196, 5.793], [5.325, 9.86, 9.948], [7.151, 5.95, 7.94], [3.136, 3.356, 6.949], [4.821, 10.323, 12.553], [9.757, 3.975, 6.038], [8.828, 5.093, 12.349], [4.71, 3.02, 6.921], [0.174, 5.082, 14.438], [1.909, 4.323, 9.122], [0.182, 9.459, 6.0], [2.316, 7.725, 5.702], [6.136, 0.165, 7.669], [9.752, 8.157, 5.662], [8.655, 4.036, 7.226], [6.038, 0.501, 6.109], [1.008, 8.568, 11.068], [9.465, 2.635, 5.232], [1.655, 4.463, 10.709], [4.958, 1.707, 5.983], [1.26, 6.576, 5.283], [10.224, 6.617, 5.848], [2.609, 8.404, 10.827], [3.004, 5.078, 11.376], [5.538, 2.441, 9.988], [6.815, 8.55, 11.639], [5.891, 5.716, 6.951], [1.317, 1.88, 8.251], [0.708, 3.971, 6.755], [6.613, 10.458, 9.186], [3.453, 6.123, 12.527], [0.189, 0.71, 8.41], [9.818, 6.382, 7.419], [10.039, 10.451, 16.026], [0.458, 9.828, 7.576], [9.933, 0.17, 5.284], [5.815, 3.606, 11.114], [9.016, 1.282, 6.0], [1.36, 2.988, 11.303], [6.062, 6.858, 5.777], [0.038, 0.359, 9.94], [9.345, 1.273, 7.621], [4.539, 5.926, 7.843], [3.285, 7.58, 9.615], [2.402, 7.455, 7.312], [8.907, 7.242, 10.686], [9.585, 5.311, 5.11], [0.212, 9.998, 11.292], [3.365, 7.666, 12.069], [4.741, 8.423, 7.364], [2.943, 9.969, 10.74], [8.197, 8.675, 10.861], [5.104, 2.772, 8.466], [4.384, 0.098, 11.036], [5.697, 9.625, 5.287], [1.774, 3.389, 7.82], [0.512, 5.558, 11.023], [5.662, 4.224, 6.351], [2.484, 6.008, 13.796], [3.788, 7.325, 8.119], [7.868, 9.452, 9.439], [4.461, 4.7, 23.352], [7.961, 9.952, 23.371], [6.21, 2.035, 22.256], [7.961, 0.92, 21.978], [2.806, 7.541, 20.13], [8.149, 5.34, 15.275], [6.212, 8.658, 23.74], [4.462, 3.447, 21.768], [7.964, 8.702, 21.785], [0.744, 2.307, 17.923], [6.291, 9.968, 19.99], [6.208, 5.847, 23.785], [6.207, 0.601, 23.792], [4.764, 7.885, 17.974], [6.041, 2.268, 20.012], [6.071, 9.022, 13.356], [4.506, 9.006, 19.664], [6.277, 6.246, 18.368], [6.249, 7.479, 20.076], [4.461, 0.919, 21.97], [9.702, 6.382, 18.218], [0.868, 3.349, 19.666], [4.46, 9.954, 23.368], [0.96, 0.921, 21.971], [0.96, 4.701, 23.358], [8.065, 3.78, 19.631], [4.463, 8.699, 21.784], [6.548, 0.891, 18.551], [7.959, 4.7, 23.356], [0.998, 5.259, 16.909], [2.71, 0.604, 23.788], [7.896, 2.488, 18.156], [6.751, 4.05, 13.651], [2.441, 4.578, 19.09], [2.712, 7.29, 22.265], [9.707, 3.408, 23.731], [9.637, 2.391, 20.204], [0.808, 10.18, 18.389], [4.466, 3.647, 19.624], [1.228, 8.651, 19.703], [9.714, 8.66, 23.741], [7.957, 8.819, 19.666], [9.994, 4.887, 19.531], [2.755, 10.034, 19.843], [7.961, 6.175, 21.972], [9.71, 2.038, 22.26], [8.033, 7.617, 18.071], [9.712, 7.291, 22.266], [2.712, 5.848, 23.786], [5.471, 9.539, 15.773], [8.415, 10.466, 18.698], [9.77, 7.652, 20.041], [2.646, 2.235, 20.129], [2.712, 3.408, 23.723], [0.956, 3.448, 21.774], [9.712, 0.603, 23.792], [2.711, 2.037, 22.254], [7.96, 3.448, 21.771], [9.239, 2.847, 15.612], [9.71, 5.848, 23.786], [0.962, 6.173, 21.972], [7.441, 7.408, 13.832], [0.961, 8.698, 21.784], [9.402, 1.596, 17.048], [0.961, 9.955, 23.367], [6.211, 7.29, 22.264], [6.209, 3.406, 23.725], [2.67, 0.937, 18.307], [4.652, 4.978, 18.029], [6.234, 4.781, 19.873], [4.462, 6.173, 21.967], [2.711, 8.66, 23.738], [3.274, 6.108, 16.275], [6.614, 5.997, 14.494], [0.753, 7.764, 17.898], [0.873, 0.516, 12.365], [4.911, 7.521, 14.252], [3.788, 2.689, 17.889], [8.011, 5.18, 18.103], [2.037, 2.369, 13.778], [2.947, 4.458, 17.172], [7.169, 10.332, 14.352], [9.185, 4.102, 14.056], [1.402, 6.38, 15.33], [2.335, 10.648, 16.479], [4.414, 7.938, 16.042], [3.142, 3.579, 15.452], [3.152, 3.017, 14.192], [0.936, 9.395, 16.552], [9.998, 2.668, 13.078], [5.926, 6.479, 16.265], [0.194, 7.761, 15.414], [7.066, 0.69, 16.564], [5.003, 5.542, 12.823], [4.599, 0.179, 18.32], [2.568, 8.277, 15.692], [4.259, 3.098, 13.364], [6.618, 10.398, 15.574]]}, "run_times": ["melt and quench of 2 cells with the learned potential PET-MAD, 64 runs (170 atoms): 2,084 to 5,626 s each on 4 vCPUs (AMD EPYC, Intel Xeon).", "r²SCAN relaxation, 126 runs (170 atoms): 123 to 1,141 s each on 16 vCPUs (AMD EPYC, Intel Xeon).", "HSE06 single point, 4 runs (170 atoms): 560 to 1,243 s each on 16 vCPUs (Intel Xeon)."]}